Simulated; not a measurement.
{"what": "Modifying a surface, as before an etch: added HCl, on bare wurtzite ZnO(10-10)", "coverage": "8 HCl molecules in the cell, which is 6.0 per nm², or 1 for each (1×1) cell of the unreconstructed face", "series": "The coverage changes, through 1, 2, 4, 6, 8 and 12 in the cell.", "method": "Plane-wave PAW DFT in our DFT code, with a smooth cutoff centred on 570 eV, a Γ-centred 2×2 mesh, a dipole correction, and Gaussian smearing of 0.02 eV, extrapolated to zero. Slabs and gases were relaxed in r²SCAN+rVV10. RPBE, rev-vdW-DF2 and HSE06 are single points on the r²SCAN+rVV10 structures and lattice, and of those only rev-vdW-DF2 has dispersion. The cell keeps the untreated lattice, so a modified layer can be strained. Energies have no zero-point, thermal or spin–orbit terms, and none is a barrier. Each slab's energy had a search for lower electronic states, spin-polarised ones included (a lighter one in HSE06). Each gas is the lowest of a few shapes, in each functional's own lowest spin, which needn't be the measured ground state.", "starting_surface": "Zn₆₄O₆₄, over 134.1 Å². The slab was cut from the bulk crystal, with 4 bilayers, of which the lowest 2 are held. Its back is bare and relaxed.", "search": "Basin hopping with short anneals, on the learned potentials PET-MAD-XS and PET-MAD-S (1.6), which have no spin, tried 29,628 structures, with the added atoms on the surface, in its bonds and beneath it. The lowest structures at a lower coverage (repeated at other sites) and with other added elements were also tried here, first on a learned potential. The surface's own atoms could move, but none was added or lost. A structure didn't count if a molecule had come off (but for a hydride that hydrogen bonds hold), if two like added atoms had bonded, if one lay among the held atoms, or if it stood over 6 Å above the starting top. DFT calculated 16 of them and relaxed 11, with PET-MAD-S choosing the optimiser's steps. The lowest in this cell needn't be the real surface's form, nor one that it can reach.", "known_errors": "This surface's values haven't been checked against measurements. On elemental metals, r²SCAN+rVV10 overbound 14 measured adatoms by a mean 12% of their bonds (0.41 eV), and RPBE erred by 5%. Against nine measured enthalpies of reactions among main-group gases, the bare electronic energies were off by a mean 2% (0.16 eV) in r²SCAN+rVV10, 8% in RPBE, 5% in rev-vdW-DF2 and 2% in HSE06. Against four of tungsten's fluorides, which also lack spin–orbit coupling, r²SCAN+rVV10 overbound by a mean 7% (0.9 eV). Removal energies haven't been checked against measurements, and aren't etch rates. They can jump by several eV between coverages, with how well the hole heals. Of about 1,600 whose remaining atoms another calculation also reached, a fifth were over 10% lower with the rest in its lowest known form. RPBE's removal energies can be far below the others'. In one test each on Si, TiN and HfO₂, relaxing the slabs in RPBE at its own volume raised them by 1, 5 and 19% (up to 0.65 eV), which closed under a fifth of that difference. A second search, twice as hard and from another seed, ended over 0.05 eV a cell above or below the first in 3 of 78 plain overlayers, and in 33 of 76 rebuilt layers. Those 33 differed by a median 3% of the mean reaction energy (0.04 eV), and four by over 10%. On the same structures and one k-point, VASP differed from our DFT code by a mean 0.7% in both 173 reaction energies (0.01 eV) and 100 removal energies (0.03 eV).", "lowest_structure_in_r²SCAN+rVV10": "The added atoms lie on the surface, and break none of its back bonds. Still whole: 0 of the 8 HCl.", "reaction_energies_eV (negative is downhill)": [{"reaction": "HCl(g) → HCl(surface, split or whole)", "mean_from_the_starting_surface": {"r²SCAN+rVV10": -2.04, "RPBE": -1.37, "rev-vdW-DF2": -1.81, "HSE06": -1.77}, "methods_on_its_sign": "they agree", "mean_from_6_to_8_in_the_cell": {"r²SCAN+rVV10": -1.35, "RPBE": -0.52, "rev-vdW-DF2": -1.11, "HSE06": -0.98}}], "taking_off_an_atom": {"about": "The energy to take one atom of the surface into the gas, alone or with ligands from within 5 Å. PET-MAD-S ranked up to 12 unlike atoms that have enough within that reach, mostly with only their own and the nearest others, and DFT relaxed what the easiest of those left behind. That had no further search, so each value is an upper bound on its reaction's energy in this cell. A lone atom was taken from a modified site. Bonds and moves are net changes, since a like atom can drop into the hole. Only these products were tried.", "from_this_surface": [{"leaves_as": "ZnCl₂(g)", "its_unpaired_electrons_in_r²SCAN+rVV10": 0, "energy_eV": {"r²SCAN+rVV10": 2.39, "RPBE": 0.5, "rev-vdW-DF2": 1.89, "HSE06": 1.36}, "methods_on_the_sign": "they agree", "bonds_cut": {"Zn–Cl": 2, "Zn–O": 3}, "net_bonds_gained_by_the_rest": {"Zn–Cl": -1}, "its_ligands": "It had 2 of its 2 ligands already.", "atoms_tried": 4, "largest_move_of_the_rest_Å": 1.73}, {"leaves_as": "H₂O(g)", "its_unpaired_electrons_in_r²SCAN+rVV10": 0, "energy_eV": {"r²SCAN+rVV10": 1.29, "RPBE": 0.66, "rev-vdW-DF2": 1.1, "HSE06": 0.99}, "methods_on_the_sign": "they agree", "bonds_cut": {"O–H": 1, "Zn–O": 3}, "net_bonds_gained_by_the_rest": {"Zn–Cl": -1}, "its_ligands": "It had 1 of its 2 ligands, and took 1 from other atoms.", "atoms_tried": 5, "largest_move_of_the_rest_Å": 5.46}]}, "the_modified_layer": {"about": "All in r²SCAN+rVV10, as means over each group. For the surface's own atoms, two numbers are the values before and after the modification. Bonds are judged by distance. A back bond joins two of the starting surface's atoms, other than H and terminal groups, and counts as broken once it's 25% longer or another atom has gone into it. ICOHP (more negative for a stronger covalent bond, and not a bond energy) and the bond order ICOBI come from our DFT code's own, still provisional projection, and compare only between bonds of the same elements. Bader's charges are left out where their basins are in doubt. Löwdin's depend on the projection, and show only trends.", "added_atoms": [{"atoms": "8 Cl, bonded to 2 Zn", "height_over_those_Å": 1.67, "Bader_charge_e": -0.64, "Löwdin_charge_e": -0.6, "Cl–Zn": {"length_Å": 2.41, "range_Å": [2.36, 2.47], "ICOHP_eV": -1.43, "ICOBI": 0.22}}, {"atoms": "8 H, bonded to 1 O", "height_over_those_Å": 0.91, "Bader_charge_e": 0.61, "Löwdin_charge_e": 0.4, "H–O": {"length_Å": 0.973, "ICOHP_eV": -9.28, "ICOBI": 0.77}}], "lowest_and_highest_added_atom_over_the_starting_top_Å": [0.9, 1.96], "mean_distance_to_the_nearest_like_added_atom_Å": {"H": 3.1, "Cl": 3.39}, "the_surface's_atoms": [{"atoms": "8 O, bonded to 1 H of the added atoms", "rise_Å": 0.0, "Bader_charge_e": [-1.24, -1.26], "change_of_Löwdin_charge_e": 0.24, "back_bonds_an_atom": {"before": 3.0, "kept": 3.0}, "kept_back_bonds": {"to": "Zn", "length_Å": [1.885, 2.031], "ICOHP_eV": [-2.56, -1.64], "ICOBI": [0.339, 0.198]}}, {"atoms": "8 Zn, bonded to 2 Cl of the added atoms", "rise_Å": 0.57, "Bader_charge_e": [1.24, 1.28], "change_of_Löwdin_charge_e": -0.03, "back_bonds_an_atom": {"before": 3.0, "kept": 3.0}, "kept_back_bonds": {"to": "O", "length_Å": [1.888, 2.064], "ICOHP_eV": [-2.41, -1.58], "ICOBI": [0.328, 0.203]}}], "broken_back_bonds_in_the_cell": 0}, "levels_eV": {"about": "The edges are the highest filled and lowest empty levels on the mesh, from the vacuum over the top face. The whole slab's are often states of its untreated back, so the upper half's take only levels with a third or more of their weight above about the starting slab's middle, and can jump by 1 eV or more as a level crosses that share. They are a thin slab's, which may be surface states, and aren't the bulk's ionisation energy or electron affinity.", "edges": {"r²SCAN+rVV10": {"before": {"whole_slab": [-5.91, -4.65], "upper_half": [-5.91, -4.65]}, "after": {"whole_slab": [-7.34, -5.98], "upper_half": [-7.7, -5.98]}}, "HSE06": {"before": {"whole_slab": [-6.7, -4.17], "upper_half": [-6.7, -4.17]}, "after": {"whole_slab": [-8.28, -5.63], "upper_half": [-8.41, -5.63]}}}, "rise_of_the_vacuum_level_over_the_held_atoms'_potential": {"r²SCAN+rVV10": 1.41, "RPBE": 1.44, "rev-vdW-DF2": 1.28, "HSE06": 1.55}}, "other_structures": {"others_that_r²SCAN+rVV10_relaxed_to_within_0.01_to_0.2_eV_a_cell": 4, "some_with_other_sites_or_bonds (which needn't be the next lowest)": [{"r²SCAN+rVV10_energy_above_this_one_eV_a_cell": 0.13, "added_atoms": "8 H bonded to 1 O; 5 Cl bonded to 1 Zn; 3 Cl bonded to 2 Zn. Broken bonds of the surface's own: 3. New ones: 1."}]}, "structure": {"about": "Relaxed in r²SCAN+rVV10, in Cartesian Å, and without its 64 deepest atoms.", "cell": [[12.903, 0.0, 0.0], [0.0, 10.392, 0.0], [0.0, 0.0, 29.0]], "added": ["Cl 9.67 7.79 13.28", "Cl 3.20 2.56 13.28", "Cl 9.65 2.52 13.28", "Cl 3.22 7.72 13.27", "Cl 6.45 6.71 13.15", "Cl 12.88 1.50 13.15", "Cl 12.89 6.70 13.15", "Cl 6.41 1.50 13.15", "H 11.36 4.82 12.23", "H 1.55 10.01 12.23", "H 8.00 4.81 12.22", "H 4.90 4.82 12.22", "H 4.91 10.02 12.22", "H 1.55 4.82 12.22", "H 8.00 10.01 12.22", "H 11.35 10.01 12.22"], "others": ["Zn 11.29 2.40 11.55", "Zn 4.84 2.41 11.55", "Zn 11.29 7.61 11.55", "Zn 8.06 7.61 11.55", "Zn 4.84 7.60 11.54", "Zn 1.61 7.60 11.54", "Zn 1.61 2.41 11.54", "Zn 8.06 2.40 11.54", "O 11.32 4.47 11.32", "O 1.58 9.67 11.31", "O 4.87 4.48 11.31", "O 4.87 9.67 11.31", "O 8.03 4.48 11.31", "O 8.03 9.68 11.31", "O 1.58 4.48 11.31", "O 11.32 9.68 11.31", "O 9.68 7.09 10.39", "O 3.23 1.89 10.39", "Zn 9.68 5.15 10.39", "Zn 3.23 10.35 10.39", "O 9.68 1.89 10.38", "O 3.23 7.09 10.38", "Zn 9.68 10.35 10.38", "Zn 3.23 5.15 10.38", "Zn 6.45 5.25 10.35", "Zn 12.90 5.25 10.35", "Zn 0.00 0.06 10.35", "Zn 6.45 0.06 10.35", "O 6.45 7.20 10.34", "O 0.01 2.00 10.34", "O 12.90 7.20 10.34", "O 6.45 2.00 10.34", "O 9.68 4.52 8.55", "O 3.23 9.71 8.55", "O 9.68 9.71 8.55", "O 3.23 4.51 8.55", "Zn 9.68 7.72 8.55", "Zn 3.23 2.53 8.54", "Zn 3.23 7.73 8.54", "Zn 9.68 2.53 8.54", "O 6.45 4.56 8.54", "O 12.90 4.56 8.54", "O 0.00 9.76 8.54", "O 6.45 9.76 8.54", "Zn 6.45 7.78 8.49", "Zn 0.00 7.78 8.49", "Zn 0.00 2.58 8.49", "Zn 6.45 2.58 8.49", "Zn 1.62 5.18 7.61", "Zn 11.28 10.37 7.61", "Zn 8.07 10.37 7.61", "Zn 8.07 5.18 7.61", "Zn 4.83 5.18 7.61", "Zn 1.62 10.38 7.61", "Zn 4.83 10.38 7.61", "Zn 11.28 5.18 7.61", "O 8.07 7.14 7.56", "O 11.28 7.15 7.56", "O 1.62 1.95 7.56", "O 4.84 1.95 7.56", "O 8.07 1.95 7.56", "O 11.29 1.95 7.56", "O 1.62 7.14 7.56", "O 4.83 7.14 7.56"]}, "beyond_DFT": {"method": "The RPA is exact exchange and the random-phase approximation's correlation on PBEsol's orbitals, in our DFT code, as single points without spin on the r²SCAN+rVV10 structures, and rSE adds renormalised single excitations. The slabs have one shifted k-point, or 2×2 where that needed a large correction, and 10 Å or more of vacuum, and the response a cutoff of 200 eV, with our DFT code's own corrections for the mesh and that cutoff. A 2×2 mesh moved three such energies by at most 2%, and six with large corrections by 1 to 22% (about 0.02 eV at most). 400 eV moved three on Si(100) by about 1%. These values haven't been checked against measurements.", "k_mesh": "1×1", "reaction": "HCl(g) → HCl(surface, split or whole)", "mean_from_the_starting_surface_eV": {"RPA": -1.82, "RPA+rSE": -1.84}}, "run_times": ["r²SCAN+rVV10 relaxation of the starting surface in our DFT code, with other functionals' single points (128 atoms): 846 s on 16 vCPUs (AMD EPYC).", "r²SCAN+rVV10 relaxations of a gas in our DFT code, with other functionals' single points, 3 runs (2 to 3 atoms): 291 to 800 s each on 8 vCPUs (AMD EPYC).", "relaxations with the treatment undone, on the learned potential PET-MAD-S (1.6): 23 s on 16 vCPUs (AMD EPYC).", "HSE06 single points in our DFT code, from r²SCAN+rVV10's states (128 atoms): 46 s on one H200.", "basin hopping on the learned potentials PET-MAD-XS and PET-MAD-S (1.6), 2 runs (144 atoms): 2,666 to 3,963 s each on 16 vCPUs (AMD EPYC, Intel Xeon).", "r²SCAN+rVV10 relaxations of a coverage's candidates in our DFT code, with other functionals' single points (144 atoms): 6,754 s on 16 vCPUs (Intel Xeon).", "relaxations with a learned potential, and not DFT, 3 runs (144 atoms): 1 to 2 s each on one shared H100.", "r²SCAN+rVV10 relaxations of the surfaces that products leave behind, in our DFT code, with other functionals' single points (141 atoms): 2,223 s on 16 vCPUs (AMD EPYC).", "HSE06 single points in our DFT code, from r²SCAN+rVV10's states (141 atoms): 7,600 s on 32 vCPUs (Intel Xeon).", "the RPA on PBEsol's orbitals, in our DFT code, 2 runs (2 to 144 atoms): 12 to 69 s each on one H100.", "the RPA on PBEsol's orbitals, in our DFT code (128 atoms): 57 s on one H200."]}